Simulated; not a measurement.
{"formula": "SrLa2Fe2O7", "space_group": "I4/mmm", "property": "effective masses", "method": {"name": "r²SCAN+U without spin–orbit coupling or phonons, as the bare bands' conductivity masses, averaged over each edge's carriers at 300 K", "program": "The DFT code and BoltzTraP2 26.3.1"}, "notes": ["A carrier's mass is the harmonic mean over directions.", "The distance to the next band is the least at one k-point, among the states within 0.1 eV of the edge.", "The masses are averaged over magnetic domains.", "The moments are held in their order, which a real crystal may have lost at 300 K. Another order, even of nearly the same energy, can halve or double a heavy mass.", "Values are capped at 50 mₑ. A heavier mass is only rough, and the interpolation's noise can make it far too light.", "These masses can depend strongly on the U, and with the same U two codes differed by a quarter in one of our tests. Real carriers in such a crystal may hop as small polarons, which are left out.", "The remaining notes are on the crystal's structure and ground state.", "In our tests on oxides, the gap in r²SCAN with a U missed measured ones by 0.5 eV on average, and was about as often too wide as too narrow.", "r²SCAN+U can choose the wrong magnetic order, or give one to a crystal that really has none."], "caution": "Some of these results are doubtful; see the notes after them.", "values": {"electron_mass_mₑ": 11, "electron_masses_by_direction_mₑ": {"in the ab plane": 13, "along c": 9.5}, "electron_density_of_states_mass_mₑ": 14, "effective_density_of_conduction_states_at_300_K_per_cm3": 1.3e+21, "distance_to_the_next_conduction_band_of_its_spin_eV": 0.0, "hole_mass_mₑ": 1.0, "hole_masses_by_direction_mₑ": {"in the ab plane": 0.69, "along c": "over 50"}, "hole_density_of_states_mass_mₑ": 3.0, "effective_density_of_valence_states_at_300_K_per_cm3": 1.3e+20, "distance_to_the_next_valence_band_of_its_spin_eV": 0.0}, "structure": {"cell": {"a": 3.899, "c": 20.693}, "sites": [["Sr", "2a", 0, 0, 0], ["La", "4e", 0, 0, 0.1814], ["Fe", "4e", 0, 0, 0.4065], ["O", "2b", 0, 0, 0.5], ["O", "4e", 0, 0, 0.2948], ["O", "8g", 0, 0.5, 0.1029]], "relaxed_in": "r²SCAN+U (U = 2.5 eV on Fe)", "starting_structure": "a guess, made by putting other elements into a known structure and scaling its cell"}, "ground_state": {"method": "r²SCAN+U", "program": "dft", "energy_above_hull_meV_per_atom": 5, "magnetic_order": "antiferromagnetic"}, "notes_on_the_results": {"notes": ["Holes: 0.69 mₑ in the ab plane and 600 along c, with a harmonic mean of 1.03. Their density-of-states mass, with all bands and valleys, is 2.97 mₑ. At the edge's own wavevector, the next band of its spin lies 0.06 eV lower. Among the states within 0.1 eV of the edge, that vertical distance falls to zero.", "The magnetic cell is twice as large as the crystal's primitive cell. That folds the bands, so the next band can be the same one, brought from another wavevector."], "on_the_method": {"known_error": "We have no test on magnets or on bands as narrow as its electrons', whose masses depend strongly on the functional and the U, and whose real carriers often hop as small polarons."}}, "run_times": {"this_property": ["r²SCAN+U single point with band energies, 6 runs (24 atoms, 128 k-points, spin-polarised): from 13 s (bands at 2 k-points) to 1.9 min (bands at 320 k-points) on 16 vCPUs (AMD EPYC), summing to 6.1 min.", "BoltzTraP2, band interpolation and Boltzmann transport (24 atoms, 22 bands, 477 irreducible k-points): 6 s on 4 vCPUs (AMD EPYC).", "Together these used 98 vCPU-minutes."]}}